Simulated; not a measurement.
{"formula": "Ca3Ag4Au4", "space_group": "Immm", "property": "Mössbauer parameters", "of": {"nucleus": "197Au"}, "method": {"name": "r²SCAN", "program": "dft", "known_error": "Those of linear gold(I) were 11 to 38% too small, and those of square-planar gold(III) up to 1.9 mm/s off, most of all where the measured one is near zero."}, "notes": ["Spin–orbit coupling is left out, which can move the gradients at and beside Au. In our tests it moved some heavy elements' by next to nothing, and Bi's in Bi₂Se₃ by over half.", "The line was fitted to shifts from −1.47 to +2.45 mm/s, so one outside that range may be further off."], "values": {"sites": {"Au1": {"isomer_shift_mm_per_s": null, "quadrupole_splitting_mm_per_s": 2.4, "Vzz_1e21_V_per_m2": 21.3, "asymmetry": 0.64, "Vzz_axis": "along a"}, "Au2": {"isomer_shift_mm_per_s": null, "quadrupole_splitting_mm_per_s": 1.77, "Vzz_1e21_V_per_m2": 16.6, "asymmetry": 0.08, "Vzz_axis": "along c"}}}, "structure": {"cell": {"a": 4.357, "b": 7.61, "c": 14.792}, "sites": [["Ca", "2a", 0, 0, 0], ["Ca", "4j", 0.5, 0, 0.3704], ["Ag", "8l", 0, 0.3016, 0.3264], ["Au", "4h", 0, 0.1837, 0.5], ["Au", "4i", 0, 0, 0.218]], "relaxed_in": "r²SCAN", "starting_structure": "a calculated one from the Alexandria database"}, "ground_state": {"method": "r²SCAN", "program": "dft", "energy_above_hull_meV_per_atom": 53, "magnetic_order": "none"}, "notes_on_the_results": {"notes": ["The parameters are for atoms at rest. Velocities are for the γ ray of 77.3 keV. The splitting has the sign of eQVzz, for the ground level's tabulated quadrupole moment Q of +547 mb (Stone, IAEA, INDC(NDS)-0833, 2021). A site's number counts its element's sites in the structure's order.", "At Au1 the isomer shift comes out as +5.47 mm/s.", "At Au2 the isomer shift comes out as +4.31 mm/s.", "By Löwdin's projections in the DFT code, Au1's d orbitals hold 9.76 electrons, and dxy + dx²−y² − (dxz + dyz)/2 − dz² is 0.00, with z along the axis of Vzz; Au2's d orbitals hold 9.78 electrons, and dxy + dx²−y² − (dxz + dyz)/2 − dz² is 0.00, with z along the axis of Vzz. These counts move charge from anions to cations, so they compare only between sites with like neighbours, and to about 0.03 electron. A positive imbalance makes Vzz more positive, but uneven p orbitals, which aren't counted, often outweigh it.", "The isomer shift is against a source in Pt, from the density at the nucleus by a straight line that is fitted to the measured shifts of 12 sites. It misses those by nearly a fifth of their range, so the shift isn't given as a value."]}, "run_times": {"this_property": ["r²SCAN single point with electric field gradients (11 atoms, 960 k-points): 2.1 min on 4 vCPUs (Intel Xeon).", "r²SCAN single point with electric field gradients on a coarser k-mesh as a check (11 atoms, 432 k-points): 80 s on 4 vCPUs (Intel Xeon).", "r²SCAN single point (11 atoms, 432 k-points): 15 s on 16 vCPUs (AMD EPYC).", "Together these used 18 vCPU-minutes."]}}